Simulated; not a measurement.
{"formula": "LiCrSi2O6", "space_group": "P2_1/c", "property": "effective masses", "method": {"name": "r²SCAN+U without spin–orbit coupling or phonons, as the bare bands' conductivity masses, averaged over each edge's carriers at 300 K", "program": "The DFT code and BoltzTraP2 26.3.1"}, "notes": ["A carrier's mass is the harmonic mean over directions.", "The distance to the next band is the least at one k-point, among the states within 0.1 eV of the edge.", "The moments are held in their order, which a real crystal may have lost at 300 K. Another order, even of nearly the same energy, can halve or double a heavy mass.", "Values are capped at 50 mₑ. A heavier mass is only rough, and the interpolation's noise can make it far too light.", "These masses can depend strongly on the U, and with the same U two codes differed by a quarter in one of our tests. Real carriers in such a crystal may hop as small polarons, which are left out.", "Coordinates of k are in the reciprocal axes of the conventional cell.", "The remaining notes are on the crystal's structure and ground state.", "In our tests on oxides, the gap in r²SCAN with a U missed measured ones by 0.5 eV on average, and was about as often too wide as too narrow.", "r²SCAN+U can choose the wrong magnetic order, or give one to a crystal that really has none."], "caution": "Some of these results are doubtful; see the notes after them.", "values": {"electron_mass_mₑ": 8.0, "electron_masses_by_direction_mₑ": {"at 18° from the normal to the bc plane": 5.7, "along b": 6.0, "at 18° from c": 29}, "electron_density_of_states_mass_mₑ": 12, "effective_density_of_conduction_states_at_300_K_per_cm3": 1e+21, "conduction_bottom_at": "near k = (0.45, 0, −0.43)", "distance_to_the_next_conduction_band_of_its_spin_eV": 0.0, "hole_mass_mₑ": 13, "hole_masses_by_direction_mₑ": {"along b": 8.6, "at 20° from the normal to the bc plane": 8.6, "at 20° from c": "over 50"}, "hole_density_of_states_mass_mₑ": 12, "effective_density_of_valence_states_at_300_K_per_cm3": 1.1e+21, "valence_top_at": "near k = (0.45, 0, −0.43)", "distance_to_the_next_valence_band_of_its_spin_eV": 0.0}, "structure": {"cell": {"a": 9.194, "b": 8.604, "c": 5.235, "beta": 102.49}, "sites": [["Li", "4e", 0.2497, 0.008, 0.0176], ["Cr", "4e", 0.2502, 0.6574, 0.0193], ["Si", "4e", 0.05, 0.159, 0.2723], ["Si", "4e", 0.4484, 0.1598, 0.6954], ["O", "4e", 0.1099, 0.2298, 0.0246], ["O", "4e", 0.1177, 0.5119, 0.8083], ["O", "4e", 0.133, 0.6663, 0.2991], ["O", "4e", 0.368, 0.6651, 0.7376], ["O", "4e", 0.3741, 0.5039, 0.2342], ["O", "4e", 0.394, 0.217, 0.3931]], "relaxed_in": "r²SCAN+U (U = 1 eV on Cr)", "starting_structure": "a calculated one from the Materials Project"}, "ground_state": {"method": "r²SCAN+U", "program": "dft", "energy_above_hull_meV_per_atom": 0, "magnetic_order": "antiferromagnetic"}, "notes_on_the_results": {"notes": ["Holes, whose edge lies at a point near k = (0.45, 0, −0.43): 8.57 mₑ along b, 8.61 at 20° from the normal to the bc plane and 210 at 20° from c, with a harmonic mean of 12.6. Their density-of-states mass, with all bands and valleys, is 12.4 mₑ. At the edge's own wavevector, the next band of its spin lies 0.15 eV lower. Among the states within 0.1 eV of the edge, that vertical distance falls to zero."], "on_the_method": {"known_error": "We have no test on magnets or on bands as narrow as its electrons' and holes', whose masses depend strongly on the functional and the U, and whose real carriers often hop as small polarons."}}, "run_times": {"this_property": ["r²SCAN+U single point with band energies, 6 runs (40 atoms, 112 k-points, spin-polarised): from 45 s (bands at 1 k-point) to 5.0 min (bands at 320 k-points) on 16 vCPUs (AMD EPYC), summing to 19 min.", "BoltzTraP2, band interpolation and Boltzmann transport (40 atoms, 20 bands, 490 irreducible k-points): 6 s on 4 vCPUs (Intel Xeon).", "Together these used 5.0 vCPU-hours."]}}